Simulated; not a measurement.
{"formula": "AgBi3O2(PO4)2", "space_group": "P1", "property": "point defect", "of": {"defect": "Bi vacancy", "site": ["Bi", "1a", 0.18, 0.5857, 0.072]}, "method": {"name": "HSE06 supercell at one k-point, with the atoms held where r²SCAN left them after a search in PBEsol, and corrected for its size", "program": "VASP 6.6.1, with our DFT code for the band gap and the permittivities, and pydefect 0.10.1 for the correction", "known_error": "This sort of defect wasn't checked systematically, but donors' levels deeper than 0.1 eV were 0.3 eV from measured ones on average, and anion vacancies' 0.5 eV; it binds localised holes less deeply than our study in r²SCAN, by up to 2 eV in the widest gaps."}, "notes": ["The remaining notes are on the crystal's structure and ground state.", "r²SCAN puts Cu's and Ag's filled d levels too high, so such a compound's gap is typically 0.8 to 1.5 eV too narrow, and can close.", "With spin–orbit coupling a gap in r²SCAN is usually too narrow, so it needn't be nearer the real one than the gap without."], "caution": "Some of these results are doubtful; see the notes after them.", "structure": {"cell": {"a": 5.673, "b": 6.636, "c": 6.885, "alpha": 105.64, "beta": 109.56, "gamma": 99.34}, "sites": [["Ag", "1a", 0, 0, 0], ["Bi", "1a", 0.18, 0.5857, 0.072], ["Bi", "1a", 0.4304, 0.1922, 0.7336], ["Bi", "1a", 0.7499, 0.4104, 0.327], ["P", "1a", 0.3911, 0.6506, 0.6555], ["P", "1a", 0.8098, 0.9665, 0.4295], ["O", "1a", 0.2112, 0.6411, 0.4251], ["O", "1a", 0.2132, 0.5123, 0.7303], ["O", "1a", 0.3527, 0.3189, 0.064], ["O", "1a", 0.5036, 0.8876, 0.8157], ["O", "1a", 0.5965, 0.0818, 0.4408], ["O", "1a", 0.6054, 0.5406, 0.6436], ["O", "1a", 0.6696, 0.7254, 0.2754], ["O", "1a", 0.8249, 0.3502, 0.0138], ["O", "1a", 0.9751, 0.0839, 0.3334], ["O", "1a", 0.9912, 0.9746, 0.6555]], "relaxed_in": "r²SCAN", "starting_structure": "a guess, made by putting other elements into another crystal's structure, and relaxing or resizing it with learned potentials"}, "values": {"stable_charges": null, "transition_levels": null}, "ground_state": {"method": "r²SCAN", "program": "our DFT code", "energy_above_hull_meV_per_atom": 5, "magnetic_order": "none"}, "notes_on_the_results": {"notes": ["Charges from +1 to −3 were calculated, in a supercell of 80 atoms whose images lie 10.8 Å apart. There, at one mean-value k-point, away from Γ, VASP relaxed 41 defect structures with PBEsol, and then, with r²SCAN, the best at each charge that the defect held. A relaxation stops, often at its first step in the second functional, once it is predicted to gain under 4 meV more in the first or 8 meV in the second, and that gain is counted. One that runs out of steps may have up to 50 meV left. The size correction (after Kumagai and Oba) uses a static permittivity of 17 to 32 by axis. Of three sites it is on the one that is lowest at a charge of −3, by 0.18 and 0.48 eV in PBEsol. Its other charges were started only there, and on another site its levels may differ.", "VASP then ran HSE06 on five of the defect's structures and on the perfect cell, with the atoms held. Those are the states that were stable in r²SCAN or might become so, and the hybrid hasn't tested any other charge. The valence-band top is the perfect cell's highest level, moved by r²SCAN's step from its k-point to the true top, and the gap of 3.7 eV is HSE06's by our DFT code. These values leave out spin–orbit coupling, which narrows the ground state's gap by 0.46 eV.", "Its levels in HSE06 aren't settled, since not every run finished soundly.", "Counting from the valence-band top, the study from r²SCAN's energies, in the same gap, has (+1/−2) unsettled at 0.65 eV; (−2/−3) at 1.59 eV. That study's energy at a charge of −2 isn't plain r²SCAN's, whose self-interaction tends to spread a carrier. The trapped hole's energy is taken from its orbital, as calculated in the same structure without that carrier. Not all of that study's levels are settled.", "These further numbers aren't settled. By HSE06's own states, at +1, 0, −2 and −3, the metastable (−2/−3) lies 0.85 eV above the valence-band top, and (+1/−3) lies 0.96 eV above the valence-band top."]}, "run_times": {"this_property": ["Our DFT code, r²SCAN single point (16 atoms, 48 k-points): 19 s on 4 vCPUs (AMD EPYC).", "Our DFT code, HSE06 single point with band energies (16 atoms, 48 k-points, bands at 3 k-points): 3.0 min on 16 vCPUs (AMD EPYC).", "Our DFT code, r²SCAN single point with band energies (16 atoms, 100 k-points, bands at 4 k-points): 12 s on 16 vCPUs (AMD EPYC).", "Our DFT code, r²SCAN DFPT Γ-point phonons, permittivity and Born charges with their ground state (16 atoms, 80 k-points, further k-points of its own for the field's response): 92 s on 16 vCPUs (AMD EPYC).", "pydefect, finite-size charge corrections, 58 runs: 2 to 6 s each on 4 vCPUs (AMD EPYC), summing to 2.7 min.", "Its runs, timed or not, include those on the perfect crystal, and the semilocal search for the defect's structures."]}}